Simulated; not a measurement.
{"formula": "Y2Mo3O12", "space_group": "Pba2", "property": "point defect", "of": {"defect": "Co on Mo's site", "site": ["Mo", "4c", 0.205, 0.5119, 0.0936]}, "method": {"name": "DD-RSH-CAM supercell at one k-point, with the atoms held where r²SCAN left them after a search in PBEsol, and corrected for its size", "program": "VASP 6.6.1, with our DFT code for the band gap and the permittivities, and pydefect 0.10.1 for the correction", "known_error": "Only four levels of V to Ni in semiconductors were checked, which were 0.5 eV from measured ones on average and up to 1.2."}, "notes": ["Only the nearest neighbours are listed, so longer bonds may be left out.", "The remaining notes are on the crystal's structure and ground state.", "A real form can lie above another if it is made at high pressure or temperature. DFT can also misrank two forms, as r²SCAN puts rutile above anatase, and hcp Co above bcc.", "In a wide-gap oxide of Ti, V, Nb, Ta, Mo or W, the gap in r²SCAN is typically 0 to 15% below the measured edge of absorption, by our tests."], "caution": "Some of these results are doubtful; see the notes after them.", "values": {"host_band_gap_eV": 7.02, "stable_charges": [1, -1, -2, -3], "transition_levels": [{"charges": "+1/-1", "above_valence_band_eV": 1.92, "below_conduction_band_eV": 5.1}, {"charges": "-1/-2", "above_valence_band_eV": 4.31, "below_conduction_band_eV": 2.72}, {"charges": "-2/-3", "above_valence_band_eV": 4.49, "below_conduction_band_eV": 2.53}]}, "structure": {"cell": {"a": 10.319, "b": 10.353, "c": 10.601}, "sites": [["Y", "4c", 0.0067, 0.1876, 0], ["Y", "4c", 0.1878, 0.5038, 0.4744], ["Mo", "4c", 0.0026, 0.7937, 0.38], ["Mo", "4c", 0.205, 0.5119, 0.0936], ["Mo", "4c", 0.2422, 0.7563, 0.7368], ["O", "4c", 0.0065, 0.3726, 0.4284], ["O", "4c", 0.0224, 0.1951, 0.2166], ["O", "4c", 0.1188, 0.1168, 0.4566], ["O", "4c", 0.1141, 0.3854, 0.0278], ["O", "4c", 0.122, 0.8291, 0.8306], ["O", "4c", 0.1279, 0.9945, 0.0476], ["O", "4c", 0.1446, 0.1807, 0.837], ["O", "4c", 0.1546, 0.665, 0.0419], ["O", "4c", 0.1589, 0.8475, 0.4185], ["O", "4c", 0.1695, 0.6421, 0.6363], ["O", "4c", 0.1823, 0.3746, 0.6427], ["O", "4c", 0.1921, 0.5105, 0.2583]], "relaxed_in": "r²SCAN", "starting_structure": "a measured one from the Crystallography Open Database"}, "ground_state": {"method": "r²SCAN", "program": "our DFT code", "energy_above_hull_meV_per_atom": 7, "magnetic_order": "none"}, "notes_on_the_results": {"notes": ["Charges from +1 to −4 were calculated, in a supercell of 68 atoms whose images lie 10.3 Å apart. There, at one mean-value k-point, away from Γ, VASP relaxed 31 defect structures with PBEsol, and then, with r²SCAN, the best at each charge that the defect held. A relaxation stops, often at its first step in the second functional, once it is predicted to gain under 4 meV more in the first or 8 meV in the second, and that gain is counted. One that runs out of steps may have up to 50 meV left. The size correction (after Kumagai and Oba) uses a static permittivity of 8.2 to 8.4 by axis. Of three sites it is on the one that is lowest at a charge of −3, by 0.10 and 1.01 eV in PBEsol. Its other charges were started only there, and on another site its levels may differ.", "VASP then ran DD-RSH-CAM on seven of the defect's structures and on the perfect cell, with the atoms held. Those are the states that were stable in r²SCAN or might become so, with any other spin that lay lowest in PBEsol but that neither of the two could hold, and the hybrid hasn't tested any other charge. The valence-band top is the perfect cell's highest level, moved by r²SCAN's step from its k-point to the true top, and the gap of 7.0 eV is DD-RSH-CAM's by our DFT code. DD-RSH-CAM's share of exact exchange falls from 100% at short range to 31% at long range, which is the inverse of the crystal's electronic permittivity, and is half way between at 0.4 Å. Where a band edge is made of d levels whose shell isn't full, DD-RSH-CAM's gap can be far too wide: by 1 to 3 eV in the monoxides from MnO to NiO (Liu et al., 2020, J. Phys.: Condens. Matter 32, 015502). In our tests it is 0.7 eV too wide in TiO₂, whose shell is empty, and in LiCoO₂, whose cobalt has no moment, it is 6.5 eV where HSE06 gives 4.2.", "As the Fermi level rises through the gap, the defect's charge goes from +1 to −1, then −2, then −3. (+1/−1) lies 1.92 eV above the valence-band top and 5.10 eV below the conduction-band bottom. It takes more than one electron at once (negative U), and there the charge 0 lies 0.81 eV higher. (−1/−2) lies 4.31 eV above the valence-band top and 2.72 eV below the conduction-band bottom. (−2/−3) lies 4.49 eV above the valence-band top and 2.53 eV below the conduction-band bottom.", "Counting from the valence-band top, the study from r²SCAN's energies, in HSE06's gap of 5.0 eV, has (+1/0) at 1.33 eV; (0/−1) at 2.11 eV; (−1/−2) at 3.07 eV; (−2/−3) at 4.57 eV. That puts (+1/0) 3.70 eV, (0/−1) 2.93 eV, (−1/−2) 1.96 eV and (−2/−3) 0.47 eV below HSE06's conduction-band bottom.", "At a charge of −3, with four unpaired electrons and 85% of the atoms' spin on one Co, it has 4 O at 1.80 to 1.97 Å, where Mo had 4 O at 1.75 to 1.80 Å. At a charge of −2, with five unpaired electrons and 70% of the atoms' spin on one Co, it has 4 O at 1.77 to 1.88 Å, where Mo had 4 O at 1.75 to 1.80 Å. At a charge of −1, with four unpaired electrons and 61% of the atoms' spin on one Co, it has 4 O at 1.70 to 1.82 Å, where Mo had 4 O at 1.75 to 1.80 Å. At a charge of +1, with two unpaired electrons and 83% of the atoms' spin on one Co and three O, it has 4 O at 1.62 to 1.67 Å, where Mo had 4 O at 1.75 to 1.80 Å.", "At a charge of +1, DD-RSH-CAM leaves a force of 8.1 eV/Å, net of any in the perfect cell, on an atom, so that state might gain up to some tenths of an eV by relaxing.", "At a charge of +1 at least one starting structure didn't settle, or rearranged the whole cell, and is left out. Where Co has a partly filled d or f shell, its levels are less sure, since its structures and spins come from semilocal functionals, and a hybrid too can misplace such a shell.", "In r²SCAN another spin lay about as low at a charge of 0. The hybrid may not have been run with that spin, so such a charge may be more stable than it seems here.", "The charge −2 is stable by only 0.09 eV, which is within this method's error, so it may not be stable at all. In the study in r²SCAN, the last electron at a charge of −3 is bound hardly more deeply, if at all, than one that traps itself in the perfect crystal, which gains 0.75 eV with its self-interaction avoided. So it may belong or pass to the host, and that charge may not be stable.", "The remaining notes are on the crystal's structure and ground state.", "The crystal lies 7 meV per atom above another structure of this formula, one built by analogy with a form of Sm₂Mo₃O₁₂, in space group C2/c."]}, "run_times": {"this_property": ["Our DFT code, r²SCAN DFPT permittivity and Born charges with their ground state (68 atoms, 3×3×3 k-mesh, further k-points of its own for the field's response): 4.9 min on 16 vCPUs (Intel Xeon).", "Our DFT code, RPA@r²SCAN dielectric matrix at one q-point with its ground state (68 atoms, 1 k-point, 4,724 empty bands, 100 eV screening cutoff): 15 min on 16 vCPUs (Intel Xeon).", "Our DFT code, DD-RSH-CAM single point (68 atoms, 4 k-points): 5.1 min on 32 vCPUs (AMD EPYC).", "Our DFT code, DD-RSH-CAM's screened stand-in single point with band energies (68 atoms, 4 k-points, bands at 2 k-points): 4.9 min on 32 vCPUs (AMD EPYC).", "Our DFT code, r²SCAN single point (68 atoms, 3×3×3 k-mesh): 26 s on 16 vCPUs (AMD EPYC).", "Our DFT code, HSE06 single point with band energies (68 atoms, 4 k-points, bands at 2 k-points): 5.6 min on 32 vCPUs (AMD EPYC).", "Our DFT code, r²SCAN single point with band energies (68 atoms, 3×3×3 k-mesh, bands at 4 k-points): 28 s on 16 vCPUs (AMD EPYC).", "Our DFT code, r²SCAN DFPT Γ-point phonons, permittivity and Born charges with their ground state (68 atoms, 3×3×3 k-mesh, further k-points of its own for the field's response): 20 min on 16 vCPUs (AMD EPYC).", "pydefect, finite-size charge corrections, 39 runs: 2 to 3 s each on 4 vCPUs, summing to 95 s.", "Its runs, timed or not, include those on the perfect crystal, and the semilocal search for the defect's structures."]}}